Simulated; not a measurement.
{"material": "amorphous SiO₂/largely crystalline HfO₂ with an oxide layer of 50% Dy and 50% Sm", "family": "dipole layers between amorphous silica and largely crystalline hafnia", "design": {"dopant": "Dy", "codopant": "Sm", "share": 50}, "added_cations_1e14_per_cm2": {"Dy": 3.63, "Sm": 3.63}, "method": "Learned potentials made this structure. NEP89 quenched the two films, and PET-MAD relaxed them, and then, with every mass set to 25 u, melted the middle of the stack at 5000 K, held it at 3200 K for 4.5 ps, cooled it to 1400 K in 9 ps and then to 100 K, and relaxed it. r²SCAN in our DFT code at 500 eV (PAW, Γ point, dipole correction) then relaxed it for up to 12 steps, towards 0.12 eV/Å. Atoms tagged 0 stayed where the potentials put them, and those tagged 2 moved as one body. The undoped stacks' and crystalline oxides' values were calculated beforehand in our DFT code, with the same PAW files. A threshold shift is the vacuum step of a blank, which is the same stack with a layer of HfO₂, less this stack's. The learned potential is poor for open 4f shells, so it melted Y in place of Dy, and only the DFT relaxation tells the two apart. There Dy is trivalent, with its 4f electrons held in the core, so their levels are left out of the gap. The learned potential is poor for open 4f shells, so it melted Y in place of Sm, and only the DFT relaxation tells the two apart. There Sm is trivalent, with its 4f electrons held in the core, so their levels are left out of the gap.", "check_against_measurements": "This method missed its check: for six elements, differences between mean shifts were 0.32 V off, where 0.25 was allowed and predicting no change gives 0.44. That supports a large change's direction, and not its size. The other quantities are unchecked. Measured with Dy alone, in other stacks: about −0.25 V from a 1 nm cap, of which an unknown share reached the interface (Van Elshocht et al., Journal of Vacuum Science and Technology B 27, 209, 2009). No measured shift was compared for Sm.", "limits": "There is no silicon channel, gate metal or fixed charge, and the layer was put at the interface by hand. The potentials have no explicit long-range electrostatics. PET-MAD's energies favour large dipoles more than r²SCAN's do, so it probably exaggerates differences between layers. The slab's free faces can set its gap. The melt's height is fixed by an assumed volume for each oxide, which the added thickness mostly repeats.", "note": "This is one small glass. Its step scatters from glass to glass by 0.6 to 1.2 V, depending on the layer, so only the mean of many is a prediction. A state's shares are as our DFT code divides it among the atoms, and another division would give other shares.", "caution": "Some of these results are doubtful; see the notes after them.", "zero_of_the_shifts": "The blank only adds HfO₂ to HfO₂, which should shift nothing, yet its vacuum step lies 0.26 ± 0.05 V from that of the stack with no layer, for an unknown cause. So the zero of these shifts is unsure by about that much, and those from the blank were mostly more negative than the measured ones.", "threshold_shift_of_all_cells_V": {"mean": -0.524, "standard_error": 0.077, "cells": 128, "mean_from_the_stack_with_no_layer": -0.259}, "r2SCAN": {"vacuum_step_hafnia_less_silica_eV": -1.28, "slab_gap_eV": 4.003, "highest_filled_state_shares": {"Si": 0.0, "O": 0.94, "Hf": 0.03, "Sm": 0.02, "Dy": 0.01}, "lowest_empty_state_shares": {"Si": 0.0, "O": 0.38, "Hf": 0.62, "Sm": 0.0, "Dy": 0.0}, "threshold_shift_V": -0.632, "largest_force_left_eV_per_angstrom": 0.117, "dopants": {"Dy": {"effective_coordination_number": 5.24, "oxygen_bond_angstrom": 2.273, "share_of_its_oxygens_on_Si": 0.32, "share_of_its_oxygens_on_Hf": 0.53}, "Sm": {"effective_coordination_number": 5.76, "oxygen_bond_angstrom": 2.339, "share_of_its_oxygens_on_Si": 0.5, "share_of_its_oxygens_on_Hf": 0.35}}, "Si_O_Si_bridges": 44, "oxygens_on_one_Si": 8, "O_O_bonds": 0}, "structure_from_the_learned_potentials": {"cell_angstrom": [10.5, 10.5, 29.0], "elements": "Si Si O O O O Si Si O Si Si Si O O Si O O O O O Si Si Si O Si Si O O Si Si O Si O O O O O Si Si O O O O O O O O O O O Si O Si O O O Si O O O Si O O O O O O O O Si Si O O O O O O O O Hf Hf O Hf Hf O O Hf O O Hf Hf O O O Hf O O O O O O O Hf O O Hf Hf Hf Hf O O Hf Hf O O O Hf Hf O O O O O O Hf O O Hf Hf O O O O Hf O O Hf O O O Hf O Hf O Sm O O O Sm Sm O O O O Dy O Sm O Dy O O Dy O Dy", "tags": "01010001011101111101010101100000111011110001101110110101101000011001101012222211222222211221121212121111111222211221222111212212121221111122111111111111111111111111", "positions_angstrom": [[0.085, 1.847, 6.16], [0.971, 8.017, 9.153], [5.733, 1.923, 8.822], [1.574, 1.941, 11.09], [9.48, 2.924, 5.528], [9.494, 8.159, 6.099], [8.336, 3.964, 6.155], [1.602, 7.669, 12.075], [6.788, 7.422, 5.87], [1.42, 1.884, 12.689], [6.812, 2.15, 10.015], [3.83, 10.44, 13.43], [6.843, 3.628, 5.581], [3.153, 7.21, 11.665], [4.328, 8.239, 11.212], [1.217, 3.457, 13.219], [7.932, 7.193, 12.983], [8.643, 8.307, 10.625], [8.656, 5.58, 6.051], [10.347, 4.955, 14.854], [0.212, 9.227, 6.45], [1.662, 3.296, 10.149], [4.4, 2.756, 8.427], [5.656, 7.172, 14.289], [8.275, 7.118, 6.531], [8.775, 7.036, 9.598], [3.92, 9.633, 11.997], [4.267, 8.167, 5.088], [3.259, 9.254, 5.838], [3.869, 7.798, 8.207], [1.657, 8.867, 5.727], [5.261, 3.991, 5.842], [7.627, 1.564, 13.773], [8.107, 5.79, 10.339], [0.774, 6.252, 12.415], [4.216, 2.88, 5.216], [5.755, 7.754, 11.746], [6.735, 0.703, 12.757], [7.508, 4.688, 11.383], [3.179, 3.211, 9.437], [1.594, 2.156, 5.61], [10.28, 0.24, 5.963], [2.362, 7.375, 8.634], [4.566, 8.228, 9.61], [1.125, 8.488, 10.728], [8.092, 7.309, 8.152], [8.337, 1.81, 9.517], [2.728, 1.17, 13.364], [6.673, 3.692, 10.405], [3.715, 9.208, 7.409], [6.35, 6.802, 12.912], [7.576, 9.825, 12.537], [5.203, 6.975, 5.767], [8.643, 3.964, 12.205], [8.313, 3.641, 7.736], [9.804, 8.77, 13.121], [8.504, 8.52, 12.223], [0.012, 2.103, 7.761], [10.346, 6.85, 9.221], [4.516, 6.73, 7.207], [3.172, 1.799, 5.887], [5.078, 5.465, 5.142], [3.427, 1.845, 7.498], [2.057, 4.556, 11.099], [0.083, 3.495, 9.597], [3.462, 0.288, 5.331], [4.916, 3.97, 7.454], [3.48, 9.715, 14.834], [6.416, 1.232, 11.274], [9.313, 2.744, 8.629], [1.775, 4.935, 12.636], [0.502, 9.185, 8.069], [3.031, 9.621, 20.31], [4.367, 4.271, 22.099], [1.89, 2.516, 23.857], [4.699, 6.021, 23.911], [9.949, 2.513, 23.912], [1.89, 6.018, 23.858], [5.995, 2.136, 19.168], [9.387, 5.9, 18.118], [3.256, 9.518, 22.384], [7.139, 9.519, 23.855], [5.844, 7.767, 23.485], [0.592, 4.263, 23.486], [4.366, 0.769, 22.1], [1.839, 7.768, 21.898], [0.592, 7.764, 23.485], [2.877, 7.893, 18.325], [8.396, 0.695, 18.1], [0.595, 0.764, 23.487], [8.507, 9.516, 22.384], [0.5, 2.538, 19.587], [5.334, 4.547, 18.834], [9.619, 0.765, 22.099], [4.255, 2.694, 18.333], [7.089, 7.764, 21.898], [7.998, 8.311, 18.107], [1.89, 9.516, 23.857], [8.421, 9.525, 20.309], [7.141, 6.019, 23.858], [1.023, 2.374, 16.121], [0.03, 9.53, 16.072], [7.11, 4.034, 19.667], [4.777, 2.203, 16.543], [8.669, 6.552, 16.378], [1.446, 7.663, 19.764], [1.529, 4.265, 19.686], [3.255, 6.02, 22.384], [5.842, 0.767, 23.486], [4.698, 9.517, 23.911], [7.137, 2.516, 23.856], [4.32, 9.352, 18.683], [9.77, 9.487, 18.057], [9.95, 6.014, 23.909], [1.839, 4.267, 21.901], [5.387, 7.453, 18.97], [8.506, 2.514, 22.385], [8.506, 6.015, 22.384], [4.696, 2.52, 23.912], [4.623, 6.597, 16.532], [3.04, 2.534, 20.156], [8.827, 2.05, 15.934], [9.617, 4.263, 22.1], [8.25, 2.483, 20.35], [3.256, 2.519, 22.384], [7.089, 0.766, 21.9], [3.157, 0.672, 18.193], [5.841, 4.268, 23.487], [9.945, 2.465, 17.556], [7.086, 4.268, 21.901], [7.961, 6.018, 19.896], [1.839, 0.769, 21.899], [9.617, 7.766, 22.097], [7.089, 7.992, 19.821], [0.062, 7.609, 18.193], [2.932, 5.99, 20.177], [7.321, 0.735, 19.803], [0.533, 0.68, 17.95], [4.368, 7.769, 22.097], [9.949, 9.514, 23.911], [1.688, 0.779, 19.735], [2.83, 5.293, 13.8], [4.039, 6.08, 18.305], [5.882, 9.76, 19.896], [9.396, 3.22, 14.023], [5.35, 0.535, 13.615], [1.698, 6.662, 15.924], [5.452, 9.72, 17.097], [6.668, 7.85, 16.285], [3.396, 7.324, 14.772], [8.358, 3.991, 18.152], [0.299, 4.447, 17.731], [2.88, 4.291, 17.998], [0.075, 1.297, 13.328], [1.954, 0.427, 16.195], [1.733, 8.281, 13.541], [10.387, 7.132, 14.847], [0.341, 5.876, 19.925], [1.713, 4.493, 15.813], [0.529, 9.522, 19.761], [7.565, 9.621, 15.453], [9.257, 10.438, 14.461], [6.347, 5.28, 12.385], [6.599, 0.95, 16.142]]}, "structure_after_r2SCAN": {"cell_angstrom": [10.5, 10.5, 29.0], "elements": "Si Si O O O O Si Si O Si Si Si O O Si O O O O O Si Si Si O Si Si O O Si Si O Si O O O O O Si Si O O O O O O O O O O O Si O Si O O O Si O O O Si O O O O O O O O Si Si O O O O O O O O Hf Hf O Hf Hf O O Hf O O Hf Hf O O O Hf O O O O O O O Hf O O Hf Hf Hf Hf O O Hf Hf O O O Hf Hf O O O O O O Hf O O Hf Hf O O O O Hf O O Hf O O O Hf O Hf O Sm O O O Sm Sm O O O O Dy O Sm O Dy O O Dy O Dy", "tags": "01010001011101111101010101100000111011110001101110110101101000011001101012222211222222211221121212121111111222211221222111212212121221111122111111111111111111111111", "positions_angstrom": [[0.085, 1.847, 6.16], [0.98, 8.029, 9.14], [5.733, 1.923, 8.822], [1.59, 1.989, 11.01], [9.48, 2.924, 5.528], [9.494, 8.159, 6.099], [8.336, 3.964, 6.155], [1.634, 7.763, 12.043], [6.788, 7.422, 5.87], [1.528, 1.945, 12.613], [6.816, 2.193, 9.997], [3.923, 10.54, 13.382], [6.843, 3.628, 5.581], [3.192, 7.29, 11.666], [4.39, 8.28, 11.19], [1.311, 3.509, 13.136], [8.029, 7.233, 12.897], [8.674, 8.361, 10.55], [8.656, 5.58, 6.051], [10.507, 5.013, 14.814], [0.212, 9.227, 6.45], [1.659, 3.354, 10.091], [4.4, 2.756, 8.427], [5.793, 7.202, 14.235], [8.275, 7.118, 6.531], [8.803, 7.056, 9.577], [4.04, 9.685, 11.979], [4.267, 8.167, 5.088], [3.259, 9.254, 5.838], [3.869, 7.798, 8.207], [1.657, 8.867, 5.727], [5.261, 3.991, 5.842], [7.737, 1.551, 13.763], [8.139, 5.824, 10.328], [0.827, 6.337, 12.395], [4.216, 2.88, 5.216], [5.811, 7.743, 11.686], [6.808, 0.741, 12.737], [7.534, 4.693, 11.322], [3.184, 3.262, 9.408], [1.594, 2.156, 5.61], [10.28, 0.24, 5.963], [2.362, 7.375, 8.634], [4.583, 8.258, 9.588], [1.152, 8.549, 10.689], [8.092, 7.309, 8.152], [8.339, 1.817, 9.521], [2.896, 1.308, 13.222], [6.668, 3.751, 10.319], [3.715, 9.208, 7.409], [6.452, 6.825, 12.851], [7.581, 9.85, 12.443], [5.203, 6.975, 5.767], [8.664, 3.91, 12.089], [8.313, 3.641, 7.736], [9.859, 8.87, 13.012], [8.553, 8.585, 12.145], [0.012, 2.103, 7.761], [10.372, 6.849, 9.214], [4.516, 6.73, 7.207], [3.172, 1.799, 5.887], [5.078, 5.465, 5.142], [3.427, 1.845, 7.498], [2.028, 4.642, 11.016], [0.074, 3.538, 9.561], [3.462, 0.288, 5.331], [4.916, 3.97, 7.454], [3.512, 9.852, 14.781], [6.428, 1.342, 11.301], [9.313, 2.744, 8.629], [1.82, 5.005, 12.569], [0.502, 9.185, 8.069], [3.214, 9.717, 20.239], [4.55, 4.368, 22.028], [2.073, 2.612, 23.786], [4.882, 6.117, 23.84], [10.132, 2.61, 23.84], [2.073, 6.115, 23.786], [6.152, 2.238, 19.14], [9.574, 5.97, 18.117], [3.439, 9.614, 22.313], [7.322, 9.616, 23.784], [6.027, 7.863, 23.414], [0.775, 4.359, 23.415], [4.549, 0.865, 22.029], [2.022, 7.865, 21.827], [0.774, 7.861, 23.414], [3.063, 7.988, 18.251], [8.534, 0.767, 18.046], [0.778, 0.86, 23.416], [8.69, 9.613, 22.313], [0.669, 2.639, 19.56], [5.51, 4.643, 18.786], [9.802, 0.862, 22.028], [4.436, 2.796, 18.267], [7.272, 7.861, 21.827], [8.191, 8.418, 18.068], [2.073, 9.612, 23.786], [8.598, 9.624, 20.238], [7.324, 6.116, 23.787], [1.118, 2.466, 16.06], [0.168, 9.652, 16.056], [7.275, 4.116, 19.618], [4.97, 2.326, 16.494], [8.789, 6.563, 16.399], [1.634, 7.762, 19.694], [1.706, 4.35, 19.626], [3.438, 6.116, 22.313], [6.024, 0.863, 23.415], [4.881, 9.613, 23.84], [7.32, 2.612, 23.785], [4.481, 9.46, 18.599], [9.93, 9.587, 18.058], [10.132, 6.111, 23.838], [2.022, 4.364, 21.83], [5.624, 7.552, 18.738], [8.689, 2.61, 22.314], [8.689, 6.111, 22.312], [4.879, 2.617, 23.841], [4.694, 6.52, 16.429], [3.211, 2.63, 20.095], [8.924, 2.115, 15.925], [9.8, 4.359, 22.029], [8.43, 2.565, 20.28], [3.439, 2.616, 22.313], [7.272, 0.863, 21.828], [3.303, 0.778, 18.121], [6.024, 4.365, 23.416], [10.072, 2.554, 17.511], [7.269, 4.365, 21.83], [8.132, 6.107, 19.842], [2.022, 0.866, 21.828], [9.8, 7.862, 22.026], [7.257, 8.093, 19.746], [0.232, 7.706, 18.149], [3.113, 6.094, 20.113], [7.472, 0.835, 19.738], [0.67, 0.794, 17.931], [4.55, 7.865, 22.026], [10.132, 9.611, 23.84], [1.864, 0.888, 19.679], [2.898, 5.349, 13.711], [4.213, 6.151, 18.247], [6.048, 9.831, 19.816], [9.501, 3.265, 13.983], [5.449, 0.584, 13.631], [1.81, 6.73, 15.898], [5.56, 9.851, 17.005], [6.769, 7.845, 16.292], [3.51, 7.426, 14.671], [8.526, 4.073, 18.113], [0.472, 4.526, 17.695], [3.043, 4.372, 17.933], [0.237, 1.31, 13.304], [2.038, 0.525, 16.159], [1.761, 8.428, 13.477], [10.444, 7.218, 14.811], [0.525, 5.969, 19.882], [1.882, 4.578, 15.762], [0.719, 9.618, 19.72], [7.693, 9.65, 15.378], [9.392, 10.474, 14.421], [6.426, 5.29, 12.373], [6.75, 1.026, 16.042]]}, "notes_on_the_results": {"known_limit": "Where our DFT code holds a lanthanide's 4f shell in the core, it uses pslibrary's PAW files with an added f projector. That projector was set by agreement with VASP, so a repeat in VASP isn't wholly independent. "}, "run_times": ["melt and quench of 2 cells with the learned potential PET-MAD, 64 runs (164 atoms): 3,714 to 6,602 s each on 4 vCPUs (AMD EPYC).", "r²SCAN relaxation in our DFT code, 128 runs (164 atoms): 125 to 1,239 s each on 16 vCPUs (AMD EPYC, Intel Xeon).", "HSE06 single point in our DFT code, 4 runs (164 atoms): 522 to 854 s each on 16 vCPUs (AMD EPYC, Intel Xeon)."]}